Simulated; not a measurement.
{"formula": "CrMn3Pt12", "space_group": "P4/mmm", "property": "orbital make-up of the electronic states", "method": {"name": "r²SCAN, with Löwdin's projections of the states", "program": "our DFT code", "known_error": "In our tests on 61 crystals, our DFT code and VASP agreed within 0.05 eV on a centre and 1 point on a share nine times in ten, but another choice of orbitals often changes a share by 10 to 60% of itself, and typically moves a centre by 0.1 eV, or by 0.3 for an early metal's d and 0.7 for a metal's p."}, "notes": ["Our DFT code projects the states on free atoms' orbitals, made orthogonal by Löwdin's method, and our own script averages over energy, so counts and shares are approximate.", "A shell's centre is the mean energy of the middle 80% of its filled states, over all its element's atoms, and its marks are the means around their 10% and 90% points. Its count includes its share of the bonds, so a formally empty shell has one too.", "Energies are from the Fermi level, and states are counted down to −12 eV, or −17 for Cr 3d. A shell may have gaps between its marks, so its centre is a mean and needn't be a level. Weight in a distant band can pull a mark far out, and the centre too.", "Densities of states are of both spins, and are converged to about 5%, except beside narrow peaks and in dips. Those at the Fermi level are averaged over about 0.1 eV, so beside a steep edge they take in its tail.", "The rest of the states lies in shells that aren't named, such as most elements' outer s, or in no orbital, as between the atoms. Most metals' empty p shells aren't projected on, so their neighbours' counts and shares take in part of that weight.", "These states are calculated without spin–orbit coupling, which would split Pt 5d.", "The remaining notes are on the crystal's structure and ground state.", "r²SCAN puts the magnetic metals Cr, Fe and Co too low in energy beside many of their compounds, so one that has been made can seem unstable, most of all where that element is among its competing phases.", "r²SCAN can give a metal moments that are too large, or that the real one lacks, and can choose the wrong order."], "values": {"filled_shells": {"Cr 3d": {"electrons_per_atom": 4.9, "centre_eV": -2.17, "lower_mark_eV": -5.4, "upper_mark_eV": -0.3}, "Mn 3d": {"electrons_per_atom": 5.5, "centre_eV": -2.86, "lower_mark_eV": -5.2, "upper_mark_eV": -0.9}, "Pt 5d": {"electrons_per_atom": 9.0, "centre_eV": -3.52, "lower_mark_eV": -6.0, "upper_mark_eV": -1.0}}, "states_at_the_fermi_level_per_eV_per_atom": 0.83, "mean_states_per_eV_per_atom_in_ranges_from_the_fermi_level": {"−1.5 to 0 eV": 1.05, "−0.3 to 0 eV": 0.83, "0 to 0.3 eV": 0.85, "0 to 1.5 eV": 0.37}, "shares_at_the_fermi_level_percent": {"Pt 5d": 75, "Cr 3d": 12, "Mn 3d": 5, "the rest": 9}, "states_at_the_fermi_level_per_eV_per_atom_of_its_element": {"Cr 3d": 1.54, "Mn 3d": 0.2, "Pt 5d": 0.83}}, "structure": {"cell": {"a": 3.907, "c": 15.606}, "sites": [["Cr", "1a", 0, 0, 0], ["Mn", "1b", 0, 0, 0.5], ["Mn", "2g", 0, 0, 0.2498], ["Pt", "1c", 0.5, 0.5, 0], ["Pt", "1d", 0.5, 0.5, 0.5], ["Pt", "2h", 0.5, 0.5, 0.2493], ["Pt", "4i", 0, 0.5, 0.1234], ["Pt", "4i", 0, 0.5, 0.3747]], "relaxed_in": "r²SCAN", "starting_structure": "a calculated one from the Alexandria database"}, "ground_state": {"method": "r²SCAN", "program": "our DFT code", "energy_above_hull_meV_per_atom": 2, "magnetic_order": "ferromagnetic"}, "notes_on_the_results": {"notes": ["Within 1.5 eV of the Fermi level the density of states, per eV and atom and averaged over about 0.1 eV, is highest (1.41) at −0.80 eV. Within 1.5 eV of the Fermi level it is lowest (0.16) at +1.45 eV."]}, "run_times": {"this_property": ["Our DFT code, r²SCAN single point with density of states (16 atoms, 243 k-points, 1,445-point k-mesh for the density of states, spin-polarised): 90 s on 16 vCPUs (AMD EPYC)."]}}